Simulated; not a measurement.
{"molecule": "Mo(EtCp)H2", "what": "How (ethylcyclopentadienyl)dihydridomolybdenum ionises, takes up an electron and breaks into ions, in the gas", "formula": "C7H11Mo", "ligands": {"EtCp": "ethylcyclopentadienyl"}, "about": "Each species is calculated as one molecule in vacuum, in its lowest form found. Molecules are chosen to fill series, and some have never been made.", "series": ["The ions of MoH2X, in the gas", "The ions of Mo(EtCp)ₙH2, in the gas", "The ions of Mo(EtCp)₃₋ₙHₙ, in the gas", "The ions of Mo(EtCp)Hₙ, in the gas", "Ions by the loss of X from MoH2X, in the gas", "Ions by the loss of EtCp from Mo(EtCp)Hₙ, in the gas", "Ions by the loss of H from MoH2X, in the gas", "Ions by the loss of H from Mo(EtCp)ₙH2, in the gas", "Ions by the loss of H from Mo(EtCp)₃₋ₙHₙ, in the gas"], "method": {"program": "PySCF 2.15.1, with density fitting. Our own code converges most of its orbitals, by direct minimisation, moves the atoms, and does some of its sums in a faster order.", "structures": "Relaxed in ωB97X-D3(BJ) and def2-TZVP (def2-SVP on C and H past 12 atoms), with core potentials beyond Kr, and with diffuse s and p functions for an anion. Differences of its forces gave the harmonic vibrations. Hirshfeld's charges and spins rest on spherical, spin-restricted Hartree–Fock atoms in their ground configurations, with fractional fillings.", "search": "A neutral's shapes, conformers and spins were searched with the learned potential OrbMol-v2, and then with DFT. Each ion was relaxed in its likely spins, first in def2-SVP, from the neutral's structure, from forms that the potential proposed and, with up to 8 atoms, from stretched and bent ones. It's the lowest form that any start reached, even if its bonds changed. Other isomers weren't searched for, and may lie lower. For Mo(EtCp)H2⁺, a low form with other bonds that the search had passed over was then tried in ωB97M-V. Whatever its spin, such a further form is given only if, with the shared terms, it's over 0.05 eV below the first in ωB97M-V, and below it in another functional too.", "energies": "Differences of single points on those structures, with all electrons and scalar relativity (X2C), in x2c-TZVPPall with diffuse s, p and d functions (on H, x2c-TZVPall with a diffuse s). Each electronic state is the lowest found in ωB97X-D3(BJ), and the other methods start from it. Open shells are unrestricted, and so is a singlet where that was found to lower it. The main method is ωB97M-V, whose VV10 term is added after convergence, and B2GP-PLYP is a double hybrid. Each species has the spin that is lowest in ωB97M-V, unless all three other functionals put another lower. PBE0, and r²SCAN more so, tend to spread a hole or an extra electron too widely, which makes such ions too stable. An anion counts only if it holds its electron, in ωB97M-V and at its own structure, since the energy of one that doesn't depends on the basis.", "CCSD(T)": "On BHandHLYP's determinant of the same state, in x2c-QZVPPall with diffuse s to f functions (on H, x2c-TZVPPall with diffuse s and p). The empty orbitals are cut to the natural ones with fillings over about 10⁻⁴, and MP2 adds the rest. The valence is correlated, with the outer core of groups 1 to 12 and the filled d shell of groups 13 and 14. It isn't extrapolated to a complete basis.", "shared_terms": "Every method's value includes the same spin–orbit shift, from two-component X2C with Boettger's screening, in a split-valence basis, with 30% exact and 70% non-collinear Slater exchange, whose spin part is scaled where a transition metal's spin would otherwise change. In tests that scaling itself lowered a state by up to 0.14 eV (2% of an ionisation energy), and which states had it isn't recorded. The shift can also miss much of a degenerate level's lowering, which matters most in small radicals of heavy metals. Adiabatic values and thresholds are for 0 K, with the same unscaled zero-point energies. Vertical ones have none. An affinity is positive where the anion lies below the neutral.", "neutrals_whose_search_was_refined_in_PBE0-D3(BJ)_in_dft": ["Mo(EtCp)H2", "EtCp"]}, "checks_against_measurements": ["On 24 measured vertical ionisation energies of transition metals' compounds (d⁰ and d¹⁰ halides and oxides, metallocenes and two carbonyls), ωB97M-V is off by a mean of 0.22 eV (2.3%), which passes the limit of 5% that was set beforehand, as do its trends. It had no case like this one, so this counts as unchecked.", "On 23 measured adiabatic ionisation energies of transition metals' compounds (small oxides, carbonyls, Cp compounds and three monofluorides), ωB97M-V is off by a mean of 0.22 eV (2.9%), which passes the limit of 5% that was set beforehand, as do its trends. It had no case like this one, so this counts as unchecked.", "On 36 measured adiabatic electron affinities of transition metals' compounds (mostly oxides and carbonyls, with only two halides), ωB97M-V is off by a mean of 0.20 eV (9.8%), which passes the limit of 12% that was set beforehand, as do its trends. It had no case like this one, so this counts as unchecked.", "On 14 measured vertical detachment energies (two thirds of them of metal halides' closed-shell anions), ωB97M-V is off by a mean of 0.13 eV (2.7%), but that is too few to judge. It gave no value for 1 more. Its mean signed error is -2.0%, and its largest is 0.22 eV. Its differences between related molecules are 17% off, and 5 of the 5 that are clearly not zero have the right sign. The other methods' mean errors are PBE0-D3(BJ) 11.1% on 14, r²SCAN-D4 15.0% on 14, B2GP-PLYP-D3(BJ) 5.4% on 14, CCSD(T) 1.2% on 14.", "On 16 measured thresholds of dissociative ionisation (of halomethanes, three hydrides and three carbonyls), ωB97M-V is off by a mean of 0.25 eV (2.1%), which passes the limit of 3% that was set beforehand, as do its trends. It had no case like this one, so this counts as unchecked.", "Vertical affinities and the other thresholds have no check of their own."], "check_of_the_search": "120 of these molecules, of up to 25 atoms, were drawn at random and calculated again from other starts, with twice the search. Of 63 main-group ones, 59 kept their ionisation energies and adiabatic affinity within 0.05 eV (about 0.5% of an ionisation energy), and in 1 a value changed by over 0.2 eV or only one search found the ion. Of 57 with a transition metal, 54 kept their ionisation energies and adiabatic affinity within 0.05 eV (about 0.5% of an ionisation energy), and in none a value changed by over 0.2 eV or only one search found the ion.", "check_in_a_second_code": "Psi4 1.11 repeated ωB97M-V's single points for 56 small molecules drawn at random, from its own first guess and with no search for the electronic state. Of 99 adiabatic ionisation energies and affinities, 88 agree within 0.02 eV (about 0.2% of an ionisation energy, or 1% of an affinity), and 9 differ by over 0.1 eV. In 8 of those Psi4's total energies are the higher, as they would be if it stopped in a higher state. The median difference is 0.3 meV. ", "doubts": ["Some of these results are doubtful; see the notes after them."], "ionisation": {"vertical_ionisation_energy": {"eV": {"ωB97M-V": 7.59, "PBE0-D3(BJ)": 7.56, "r²SCAN-D4": 7.52, "B2GP-PLYP-D3(BJ)": 7.51, "CCSD(T)": 7.6}, "agreement": "They agree on its sign, and span 0.09 eV (1% of ωB97M-V's).", "of_which_eV": {"spin–orbit": -0.01}}, "adiabatic_ionisation_energy": {"the_ion_is": "rearranged", "eV": {"ωB97M-V": 6.38, "PBE0-D3(BJ)": 6.38, "r²SCAN-D4": 6.46, "B2GP-PLYP-D3(BJ)": 6.34, "CCSD(T)": 6.43}, "agreement": "They agree on its sign, and span 0.12 eV (2% of ωB97M-V's).", "of_which_eV": {"zero-point": 0.1, "spin–orbit": 0.0}}, "the_ion's_relaxation_from_the_neutral's_structure_in_ωB97M-V_eV": -1.32, "the_orbital_that_is_emptied_in_ωB97M-V": {"percent_on": {"Mo 4d": 78, "H 1s": 10, "C 2p": 7}, "rms_radius_Å": 1.4, "without_that_electron_it_is_a": "triplet"}, "notes": ["Mo(EtCp)H2⁺ has 1 new H–H contact at a bonding distance (0.91 Å).", "A spectrum is unlikely to show the adiabatic value, since that form is so unlike the neutral, and a barrier may lie between them.", "In the search's def2-SVP, the lowest form with the neutral's bonds is a triplet 0.1 eV higher, which may not be a minimum."]}, "attachment": {"vertical_electron_affinity": {"eV": {"ωB97M-V": 0.7, "PBE0-D3(BJ)": 0.7, "r²SCAN-D4": 0.75, "B2GP-PLYP-D3(BJ)": 0.68, "CCSD(T)": 0.79}, "agreement": "They agree on its sign, and span 0.11 eV (16% of ωB97M-V's).", "of_which_eV": {"spin–orbit": 0.0}}, "adiabatic_electron_affinity": {"eV": {"ωB97M-V": 1.07, "PBE0-D3(BJ)": 1.01, "r²SCAN-D4": 1.07, "B2GP-PLYP-D3(BJ)": 0.99, "CCSD(T)": 1.11}, "agreement": "They agree on its sign, and span 0.12 eV (11% of ωB97M-V's).", "of_which_eV": {"zero-point": 0.11, "spin–orbit": 0.0}}, "anion's_vertical_detachment_energy": {"eV": {"ωB97M-V": 1.24, "PBE0-D3(BJ)": 1.2, "r²SCAN-D4": 1.24, "B2GP-PLYP-D3(BJ)": 1.16, "CCSD(T)": 1.26}, "agreement": "They agree on its sign, and span 0.10 eV (8% of ωB97M-V's).", "of_which_eV": {"spin–orbit": -0.01}}, "the_ion's_relaxation_from_the_neutral's_structure_in_ωB97M-V_eV": -0.27, "the_extra_electron's_orbital_in_the_relaxed_anion_in_ωB97M-V": {"percent_on": {"Mo 4d": 70, "C 2p": 25, "beyond the free atoms' filled and partly filled shells": 4}, "rms_radius_Å": 1.8, "without_that_electron_it_is_a": "quartet"}}, "breaking": {"a_threshold_is": "The least energy that an electron has to bring, for two parts at rest in their lowest forms. An ion can appear later than that, since no barrier or rate of breaking is calculated, and attachment happens only at the molecule's resonances, which aren't calculated either. A negative threshold means that the step gives out energy. To break a bond into neutrals or an ion pair, an electron usually has to excite the molecule first, which can take several eV more than the energy given. Only the breaks that are listed were calculated, and another, such as one within a ligand or the loss of H2 or HX, may need less.", "breaks": [{"parts": [{"species": "MoH2", "name": "molybdenum dihydride", "spins": {"MoH2": "quintet", "MoH2⁺": "sextet", "MoH2⁻": "sextet"}, "in_ωB97M-V_eV": {"adiabatic ionisation energy, to MoH2⁺ (rearranged)": 7.0, "adiabatic electron affinity": 1.02}, "notes": ["MoH2⁺ has 1 new H–H contact at a bonding distance (0.77 Å).", "In the search's def2-SVP, the lowest form with the neutral's bonds is a quartet 0.9 eV higher, which may not be a minimum."]}, {"species": "EtCp", "name": "ethylcyclopentadienyl radical", "spins": {"EtCp": "doublet", "EtCp⁺": "triplet", "EtCp⁻": "singlet"}, "in_ωB97M-V_eV": {"adiabatic ionisation energy": 7.92, "adiabatic electron affinity": 1.67}}], "thresholds": [{"bond dissociation energy at 0 K": "Mo(EtCp)H2 → MoH2 + EtCp", "eV": {"ωB97M-V": 3.5, "PBE0-D3(BJ)": 3.36, "r²SCAN-D4": 3.21, "B2GP-PLYP-D3(BJ)": 3.67, "CCSD(T)": 3.62}, "agreement": "They agree on its sign, and span 0.46 eV (13% of ωB97M-V's).", "of_which_eV": {"zero-point": -0.17, "spin–orbit": 0.01}}, {"dissociative ionisation": "e⁻ + Mo(EtCp)H2 → MoH2⁺ (rearranged) + EtCp + 2 e⁻", "eV": {"ωB97M-V": 10.49, "PBE0-D3(BJ)": 10.47, "r²SCAN-D4": 10.53, "B2GP-PLYP-D3(BJ)": 10.63, "CCSD(T)": 10.63}, "agreement": "They agree on its sign, and span 0.16 eV (2% of ωB97M-V's).", "of_which_eV": {"zero-point": -0.07, "spin–orbit": 0.01}, "dissociation_energy_of_Mo(EtCp)H2⁺_into_these_in_ωB97M-V_eV": 4.11}, {"dissociative ionisation": "e⁻ + Mo(EtCp)H2 → MoH2 + EtCp⁺ + 2 e⁻", "eV": {"ωB97M-V": 11.42, "PBE0-D3(BJ)": 11.17, "r²SCAN-D4": 10.96, "B2GP-PLYP-D3(BJ)": 11.47, "CCSD(T)": 11.63}, "agreement": "They agree on its sign, and span 0.67 eV (6% of ωB97M-V's).", "of_which_eV": {"zero-point": -0.15, "spin–orbit": 0.01}, "dissociation_energy_of_Mo(EtCp)H2⁺_into_these_in_ωB97M-V_eV": 5.04}, {"dissociative attachment": "e⁻ + Mo(EtCp)H2 → MoH2⁻ + EtCp", "eV": {"ωB97M-V": 2.48, "PBE0-D3(BJ)": 2.37, "r²SCAN-D4": 2.24, "B2GP-PLYP-D3(BJ)": 2.74, "CCSD(T)": 2.55}, "agreement": "They agree on its sign, and span 0.50 eV (20% of ωB97M-V's).", "of_which_eV": {"zero-point": -0.24, "spin–orbit": 0.0}, "dissociation_energy_of_Mo(EtCp)H2⁻_into_these_in_ωB97M-V_eV": 3.55}, {"dissociative attachment": "e⁻ + Mo(EtCp)H2 → MoH2 + EtCp⁻", "eV": {"ωB97M-V": 1.83, "PBE0-D3(BJ)": 1.74, "r²SCAN-D4": 1.63, "B2GP-PLYP-D3(BJ)": 1.94, "CCSD(T)": 1.89}, "agreement": "They agree on its sign, and span 0.31 eV (17% of ωB97M-V's).", "of_which_eV": {"zero-point": -0.19, "spin–orbit": 0.01}, "dissociation_energy_of_Mo(EtCp)H2⁻_into_these_in_ωB97M-V_eV": 2.9}, {"ion pair": "e⁻ + Mo(EtCp)H2 → MoH2⁺ (rearranged) + EtCp⁻ + e⁻", "eV": {"ωB97M-V": 8.83, "PBE0-D3(BJ)": 8.86, "r²SCAN-D4": 8.96, "B2GP-PLYP-D3(BJ)": 8.9, "CCSD(T)": 8.91}, "agreement": "They agree on its sign, and span 0.13 eV (1% of ωB97M-V's).", "of_which_eV": {"zero-point": -0.1, "spin–orbit": 0.01}}]}, {"parts": [{"species": "Mo(EtCp)H", "name": "(ethylcyclopentadienyl)hydridomolybdenum", "spins": {"Mo(EtCp)H": "triplet"}, "notes": ["Its ions weren't calculated here."]}, {"species": "H", "name": "hydrogen atom", "spins": {"H": "doublet", "H⁺": "singlet", "H⁻": "singlet"}, "in_ωB97M-V_eV": {"adiabatic ionisation energy": 13.45, "adiabatic electron affinity": 0.76}}], "thresholds": [{"bond dissociation energy at 0 K": "Mo(EtCp)H2 → Mo(EtCp)H + H", "eV": {"ωB97M-V": 2.85, "PBE0-D3(BJ)": 2.75, "r²SCAN-D4": 2.85, "B2GP-PLYP-D3(BJ)": 2.67, "CCSD(T)": 2.76}, "agreement": "They agree on its sign, and span 0.18 eV (6% of ωB97M-V's).", "of_which_eV": {"zero-point": -0.2, "spin–orbit": 0.0}}, {"dissociative ionisation": "e⁻ + Mo(EtCp)H2 → Mo(EtCp)H + H⁺ + 2 e⁻", "eV": {"ωB97M-V": 16.3, "PBE0-D3(BJ)": 16.39, "r²SCAN-D4": 16.46, "B2GP-PLYP-D3(BJ)": 16.25, "CCSD(T)": 16.36}, "agreement": "They agree on its sign, and span 0.21 eV (1% of ωB97M-V's).", "of_which_eV": {"zero-point": -0.2, "spin–orbit": 0.0}, "dissociation_energy_of_Mo(EtCp)H2⁺_into_these_in_ωB97M-V_eV": 9.92}, {"dissociative attachment": "e⁻ + Mo(EtCp)H2 → Mo(EtCp)H + H⁻", "eV": {"ωB97M-V": 2.09, "PBE0-D3(BJ)": 2.17, "r²SCAN-D4": 2.17, "B2GP-PLYP-D3(BJ)": 2.16, "CCSD(T)": 2.04}, "agreement": "They agree on its sign, and span 0.13 eV (6% of ωB97M-V's).", "of_which_eV": {"zero-point": -0.2, "spin–orbit": 0.0}, "dissociation_energy_of_Mo(EtCp)H2⁻_into_these_in_ωB97M-V_eV": 3.15}]}], "notes": ["Some or all of the channels that give an ion of Mo(EtCp)H are missing here, and they may need much less than those given."]}, "structures": [{"species": "Mo(EtCp)H2", "spin": "quartet", "⟨S²⟩_in_ωB97M-V": 3.77, "spins_relaxed": ["doublet", "quartet"], "electronic_energies_of_other_low_spins_over_this_one_eV": {"doublet": {"ωB97M-V": 0.19, "PBE0-D3(BJ)": 0.25, "r²SCAN-D4": 0.22, "B2GP-PLYP-D3(BJ)": 0.13}}, "in_ωB97X-D3(BJ)": {"parts": [{"part": "Mo", "count": 1, "Hirshfeld_charge_e": 0.4, "Hirshfeld_spin": 2.67}, {"part": "EtCp", "count": 1, "distances_Å": {"Mo–C": [2.283, 2.318, 2.363, 2.385, 2.388]}, "Hirshfeld_charge_e": 0.0, "Hirshfeld_spin": 0.25}, {"part": "H", "count": 2, "distances_Å": {"Mo–H": 1.75}, "Hirshfeld_charge_e": -0.2, "Hirshfeld_spin": 0.04}], "angles_degrees": {"EtCp–Mo–H": [127, 128], "H–Mo–H": [94]}, "zero_point_energy_eV": 4.164, "atoms_Å": "Mo 0.000 0.000 0.000; C -2.233 -0.377 0.675; C -1.868 -1.253 -0.393; C -2.493 -1.288 -1.764; C -1.495 -1.544 -2.894; C -0.862 -2.149 0.113; C -0.588 -1.799 1.457; C -1.416 -0.684 1.793; H -2.975 0.418 0.613; H -3.011 -0.331 -1.931; H -3.272 -2.071 -1.766; H -2.006 -1.550 -3.869; H -0.720 -0.762 -2.918; H -0.989 -2.515 -2.777; H -0.384 -2.949 -0.450; H 0.141 -2.278 2.109; H -1.431 -0.170 2.755; H -0.267 1.464 -0.921; H 1.474 -0.411 -0.846"}}, {"species": "Mo(EtCp)H2⁺", "spin": "triplet", "⟨S²⟩_in_ωB97M-V": 2.01, "spins_relaxed": ["singlet", "triplet", "quintet"], "electronic_energies_of_other_low_spins_over_this_one_eV": {"singlet": {"ωB97M-V": 0.35, "PBE0-D3(BJ)": 0.32, "r²SCAN-D4": 0.25, "B2GP-PLYP-D3(BJ)": 0.13}, "quintet": {"ωB97M-V": 0.43, "PBE0-D3(BJ)": 0.29, "r²SCAN-D4": 0.28, "B2GP-PLYP-D3(BJ)": 0.37}}, "starts_relaxed": {"by the learned potential": 78, "by DFT": 7}, "in_ωB97X-D3(BJ)": {"parts": [{"part": "Mo", "count": 1, "Hirshfeld_charge_e": 0.6, "Hirshfeld_spin": 1.79}, {"part": "EtCp", "count": 1, "distances_Å": {"Mo–C": [2.229, 2.243, 2.253, 2.266, 2.282]}, "Hirshfeld_charge_e": 0.38, "Hirshfeld_spin": 0.2}, {"part": "H", "count": 1, "distances_Å": {"Mo–H": 1.794}, "Hirshfeld_charge_e": 0.02, "Hirshfeld_spin": 0.02}, {"part": "H", "count": 1, "distances_Å": {"Mo–H": 1.846}, "Hirshfeld_charge_e": 0.0, "Hirshfeld_spin": 0.0}], "angles_degrees": {"EtCp–Mo–H": [119, 148], "H–Mo–H": [29]}, "zero_point_energy_eV": 4.263, "atoms_Å": "Mo 0.000 0.000 0.000; C -1.922 0.991 0.542; C -2.242 -0.326 0.065; C -2.819 -0.634 -1.294; C -1.736 -0.406 -2.361; C -1.649 -1.257 0.954; C -0.949 -0.519 1.965; C -1.143 0.877 1.732; H -2.227 1.928 0.070; H -3.691 0.006 -1.493; H -3.166 -1.677 -1.320; H -2.072 -0.696 -3.368; H -1.436 0.655 -2.425; H -0.837 -1.039 -2.171; H -1.705 -2.344 0.872; H -0.388 -0.951 2.796; H -0.796 1.697 2.360; H 1.111 1.401 0.149; H 1.498 0.941 -0.527"}}, {"species": "Mo(EtCp)H2⁻", "spin": "quintet", "⟨S²⟩_in_ωB97M-V": 6.02, "spins_relaxed": ["singlet", "triplet", "quintet"], "electronic_energies_of_other_low_spins_over_this_one_eV": {"triplet": {"ωB97M-V": 0.11, "PBE0-D3(BJ)": 0.17, "r²SCAN-D4": 0.2, "B2GP-PLYP-D3(BJ)": 0.02}, "singlet": {"ωB97M-V": 0.31, "PBE0-D3(BJ)": 0.37, "r²SCAN-D4": 0.39, "B2GP-PLYP-D3(BJ)": 0.19, "note": "This is a mixture of spins (⟨S²⟩ is 0.77 in ωB97M-V), so the pure singlet's gap may differ much."}}, "starts_relaxed": {"by the learned potential": 78, "by DFT": 7}, "in_ωB97X-D3(BJ)": {"parts": [{"part": "Mo", "count": 1, "Hirshfeld_charge_e": 0.06, "Hirshfeld_spin": 3.52}, {"part": "EtCp", "count": 1, "distances_Å": {"Mo–C": [2.469, 2.476, 2.476, 2.478, 2.504]}, "Hirshfeld_charge_e": -0.53, "Hirshfeld_spin": 0.37}, {"part": "H", "count": 2, "distances_Å": {"Mo–H": 1.796}, "Hirshfeld_charge_e": -0.27, "Hirshfeld_spin": 0.06}], "angles_degrees": {"EtCp–Mo–H": [129, 131], "H–Mo–H": [100]}, "zero_point_energy_eV": 4.057, "atoms_Å": "Mo 0.000 0.000 0.000; C -1.007 -2.288 -0.155; C -0.561 -2.103 1.185; C 0.484 -2.911 1.915; C 1.703 -3.271 1.064; C -1.359 -1.069 1.763; C -2.272 -0.601 0.778; C -2.039 -1.343 -0.415; H -0.603 -3.003 -0.873; H 0.023 -3.839 2.308; H 0.813 -2.333 2.794; H 2.442 -3.846 1.649; H 1.416 -3.883 0.193; H 2.180 -2.352 0.687; H -1.268 -0.703 2.787; H -3.007 0.195 0.907; H -2.570 -1.218 -1.360; H -0.037 1.175 -1.358; H 1.685 0.234 0.576"}}], "notes_on_the_results": {"doubts": ["The triplet of Mo(EtCp)H2⁻ lies too close to its quintet to be sure of its spin.", "The methods disagree on the spin of EtCp⁺: the singlet is lower in ωB97M-V, by up to 0.08 eV. The relaxed EtCp⁺ is taken as the triplet in every method.", "The quintet of Mo(EtCp)H lies too close to its triplet to be sure of its spin."]}, "run_times": ["ωB97X-D3(BJ) relaxations of a neutral species, with its vibrations, and its single points in four functionals and with spin–orbit coupling, and its ions at that structure, its Hartree–Fock orbitals and its dipole in small fields, in PySCF, 2 runs (16 to 19 atoms): 939 to 2,312 s each on 8 vCPUs (AMD EPYC, Intel Xeon).", "CCSD(T) in a quadruple-zeta basis, in PySCF, 7 runs (18 to 19 atoms): 6,755 to 18,857 s each on 32 vCPUs (AMD EPYC, Intel Xeon).", "search over the ions' shapes, conformers and spins, with the learned potential OrbMol-v2, 3 runs (3 to 19 atoms): 19 to 230 s each on 4 vCPUs (AMD EPYC, Intel Xeon).", "ωB97X-D3(BJ) relaxations of a cation, with its vibrations, and its single points in four functionals and with spin–orbit coupling, in PySCF, 2 runs (16 to 19 atoms): 622 to 3,181 s each on 8 vCPUs (AMD EPYC).", "ωB97X-D3(BJ) relaxations of an anion, with its vibrations, and its single points in four functionals and with spin–orbit coupling, in PySCF, 2 runs (16 to 19 atoms): 391 to 3,269 s each on 8 vCPUs (Intel Xeon).", "ωB97X-D3(BJ) relaxations of a cation, with a single point in ωB97M-V, in PySCF (19 atoms): 224 s on 8 vCPUs (AMD EPYC).", "search over shapes, conformers and spins, with the learned potential OrbMol-v2, 2 runs (3 to 18 atoms): 11 to 131 s each on 4 vCPUs (AMD EPYC).", "ωB97X-D3(BJ) relaxations of a neutral species, with its vibrations, and its single points in four functionals and with spin–orbit coupling, and its ions at that structure, its Hartree–Fock orbitals and its dipole in small fields, in PySCF, 2 runs (1 to 3 atoms): 6 to 165 s each on 4 vCPUs (AMD EPYC).", "CCSD(T) in a quadruple-zeta basis, in PySCF, 6 runs (1 to 3 atoms): 4 to 85 s each on 4 vCPUs (AMD EPYC).", "ωB97X-D3(BJ) relaxations of a cation, with its vibrations, and its single points in four functionals and with spin–orbit coupling, in PySCF, 2 runs (1 to 3 atoms): 4 to 91 s each on 4 vCPUs (AMD EPYC).", "ωB97X-D3(BJ) relaxations of an anion, with its vibrations, and its single points in four functionals and with spin–orbit coupling, in PySCF, 2 runs (1 to 3 atoms): 4 to 151 s each on 4 vCPUs (AMD EPYC).", "CCSD(T) in a quadruple-zeta basis, in PySCF, 6 runs (16 atoms): 254 to 2,076 s each on 16 vCPUs (AMD EPYC, Intel Xeon).", "ωB97X-D3(BJ) relaxations of a neutral species, with its vibrations, and its single points in four functionals and with spin–orbit coupling, in PySCF (18 atoms): 1,979 s on 8 vCPUs (AMD EPYC)."]}